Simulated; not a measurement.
{"formula": "Ra2Au", "space_group": "Pnnm", "property": "electric field gradients and quadrupole couplings", "method": {"name": "r²SCAN", "program": "dft", "known_error": "These runs use's own PAW data, which differ from the ground state's."}, "notes": ["The gradients are for atoms at rest. Vzz is the tensor's principal value of largest size. A coupling is the size of eQVzz/h, for the isotope's tabulated quadrupole moment Q (Stone, IAEA, INDC(NDS)-0833, 2021).", "Spin–orbit coupling is left out, which can move the gradients at and beside Au. In our tests it moved some heavy elements' by next to nothing, and Bi's in Bi₂Se₃ by over half.", "We haven't compared a gradient at Ra with measurement, so the known error doesn't cover it.", "The remaining notes are on the crystal's structure and ground state.", "Nearly all the compounds of Ra from which the hull is built are copies of like elements' compounds, so a missing competing phase is likelier than usual."], "caution": "Some of these results are doubtful; see the notes after them.", "values": {"sites": {"Ra": {"Vzz_1e21_V_per_m2": 13.6, "asymmetry": 0.78}, "Au": {"Vzz_1e21_V_per_m2": -1.7, "asymmetry": 0.26, "Vzz_axis": "towards a neighbouring Ra", "isotope": "197Au", "quadrupole_coupling_size_MHz": 22.4, "highest_NQR_line_MHz": 11.3}}}, "structure": {"cell": {"a": 7.928, "b": 8.135, "c": 4.968}, "sites": [["Ra", "4g", 0.2808, 0.315, 0], ["Au", "2a", 0, 0, 0]], "relaxed_in": "r²SCAN", "starting_structure": "a guess, made by putting other elements into another crystal's structure, with its cell estimated from like compounds, by learned potentials and a fit to DFT's volumes"}, "ground_state": {"method": "r²SCAN", "program": "dft", "energy_above_hull_meV_per_atom": 0, "magnetic_order": "none"}, "notes_on_the_results": {"notes": ["By Löwdin's projections in the DFT code, Au's d orbitals hold 9.72 electrons, and dxy + dx²−y² − (dxz + dyz)/2 − dz² is 0.00, with z along the axis of Vzz. These counts move charge from anions to cations, so they compare only between sites with like neighbours, and to about 0.03 electron. A positive imbalance makes Vzz more positive, but uneven p orbitals, which aren't counted, often outweigh it.", "The gradient at Au is less sure than the known error says. Those of linear gold(I) were 11 to 38% too small, and those of square-planar gold(III) up to 1.9 mm/s off, most of all where the measured one is near zero.", "At Ra, a coarser mesh of k-points may change the gradient by up to a quarter, or by 0.04 × 10²¹ V/m² where it is small."]}, "run_times": {"this_property": ["r²SCAN single point with electric field gradients (6 atoms, 1,248 k-points): 1.9 min on 4 vCPUs (Intel Xeon).", "r²SCAN single point with electric field gradients on a coarser k-mesh as a check (6 atoms, 600 k-points): 62 s on 4 vCPUs (Intel Xeon).", "r²SCAN single point (6 atoms, 300 k-points): 77 s on 4 vCPUs (Intel Xeon).", "Together these used 17 vCPU-minutes."]}}